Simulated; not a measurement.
{"formula": "SrIrTeO6", "space_group": "P-31c", "property": "a calculation that gave no result", "of": {"calculation": "magnetocrystalline anisotropy", "settings": {"functional": "r2SCAN", "self-consistent": false}}, "method": {"name": "magnetocrystalline anisotropy, for the crystal as relaxed in r²SCAN", "program": "dft"}, "notes": ["The remaining notes are on the crystal's structure and ground state.", "The magnetic orders were compared without spin–orbit coupling, which is strong on Ir, and can change which is lowest.", "r²SCAN can choose the wrong magnetic order, or give one to a crystal that really has none."], "caution": "The crystal's structure or ground state is in some doubt; see the notes after the results.", "structure": {"cell": {"a": 5.256, "c": 10.735}, "sites": [["Sr", "2b", 0, 0, 0], ["Ir", "2c", "1/3", "2/3", 0.25], ["Te", "2d", "2/3", "1/3", 0.25], ["O", "12i", 0.007, 0.3754, 0.6496]], "relaxed_in": "r²SCAN", "starting_structure": "a calculated one from the Alexandria database"}, "ground_state": {"method": "r²SCAN", "program": "dft", "energy_above_hull_meV_per_atom": 28, "magnetic_order": "antiferromagnetic", "kind_of_order_is_decided_in_this_method": false}, "notes_on_the_results": {"notes": ["The anisotropy is not settled, since second variation couldn't be solved, and self-consistent runs alone aren't made for an order of so low a symmetry. The finest k-mesh has 75 points, with a smearing of 0.05 eV.", "The remaining notes are on the crystal's structure and ground state.", "The magnetic order is undecided, since the lowest states are too close to rank with confidence.", "The gap depends on the order: in r²SCAN and on the same k-points, another state, with a net moment of 1.0 μB per formula unit, has a gap that is 0.10 eV narrower.", "A distortion to a lower symmetry strains the crystal by up to 1.5% and shifts atoms by up to 0.05 Å, which is averaged out in the structure that is given.", "Without a U, the gap in r²SCAN of a compound with moments on an open d shell can be several times too narrow."]}, "run_times": {"this_calculation": ["r²SCAN single point with force-theorem magnetic anisotropy, stopped by an error (18 atoms, 75 k-points, spin-polarised): 78 s on 16 vCPUs (AMD EPYC).", "r²SCAN single point (18 atoms, 75 k-points, spin-polarised): 34 s on 16 vCPUs (AMD EPYC).", "pymatgen, Ewald sums of magnetic dipoles: 2 s on 4 vCPUs (AMD EPYC).", "Together these used 30 vCPU-minutes."]}}